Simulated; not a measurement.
{"material": "amorphous Zr₀.₉Y₀.₁O₁.₉₅ on AlGaAs₂", "family": "amorphous insulators on silicon, germanium and other cubic channels", "design": {"channel": "AlGaAs2", "host": "Zr", "guest": "Y", "share": 0.1, "nitrogen": 0}, "what": "one periodic stack of amorphous Zr₀.₉Y₀.₁O₁.₉₅ and AlGaAs₂(001), with two interfaces", "formula": "Al24Ga24Y4Zr38As40O94", "method": "A stack is periodic, with two abrupt interfaces on AlGaAs₂(001), and has no native oxide, interlayer, hydrogen or fixed charge. Both of the channel's faces end in Al and Ga. The insulator has just enough extra anions to take the electrons of the faces' cut bonds. The channel is an unstrained, ordered cell of eight atoms, and not a random alloy. The insulator was melted and quenched between the faces by the learned potential PET-MAD, with every mass set to 25 u, under restraints that keep the channel whole, its back bonds free of anions, the anions apart and the film unpolarised. Then r²SCAN relaxed it for up to about eight steps at one k-point, with the channel's inner planes held, and lined up the two sides by the potentials at their atoms. The insulator's edges are medians over 6 cells of the glass alone, which PET-MAD quenched and r²SCAN relaxed. They are from PBE0 with 1/ε∞ of exact exchange, in one snapshot of PET-MAD's zero-point and 300 K vibrations. The channel's edges are HSE06's at r²SCAN's lattice, with the valence edge raised as spin–orbit coupling raises r²SCAN's. The code is our DFT code, but for the channel's lattice and spin–orbit shift and the glass's ε∞, which are VASP's.", "check_against_measurements": {"summary": "This method failed its check, against internal photoemission from one group on 12 channels and photoemission from seven groups on silicon. Between channels, a change in the insulator's conduction edge over the channel's valence edge was 0.68 eV off (root mean square), where 0.5 was allowed and predicting no change gives 0.70. A change of insulator was 0.69 eV off for electrons, against 0.64, and 0.87 for holes, against 0.92. Without silica, both were about twice as far off as predicting no change. Against internal photoemission, the conduction edges of insulators other than silica lay 0.5 eV too low on silicon, on average, and 0.5 eV too high on germanium. Barriers for holes were 0.7 eV too high on average, and Al₂O₃'s and HfO₂'s on silicon 0.9 to 2.3 eV too high. Nine of the alloy channels weren't compared, SiGe among them. The channel's gap, which the barrier for electrons subtracts, is unchecked, as are the density, the permittivity and the bonds.", "properties": {}}, "caveats": ["The potential feels no long-range field, and it sets where the ions near the interface end up, and so the interface's dipole. Melting eight pairs again in r²SCAN moved their mean barriers by up to 0.7 eV, and the standard errors leave that out.", "A stack has a gap if r²SCAN gives it over 0.3 eV at its one k-point. The others are averaged in, and the mean is unsound if they are the majority.", "By our own rule, a cell is partly crystallised if its cations' strongest Bragg peak is over half a perfect crystal's. Glassy ones have 0.15 to 0.4 of it, and some lie between.", "The hybrid's gaps of these glasses can miss those of real films by about 2 eV either way. Silica's is 9.9 eV against a measured 8.9 (Afanas'ev and Stesmans, 2000)."], "this_stack": {"electron_barrier_ev": 0.628, "hole_barrier_ev": 3.121, "r2scan_gap_at_one_k_point_ev": 1.802}, "mean_of_all_stacks": {"electron_barrier_ev": 0.796, "hole_barrier_ev": 2.954, "percent_with_a_gap": 100.0}, "partly_crystallised": false, "strongest_bragg_peak_of_the_cations": 0.215, "mean_atom_of_the_channel_faces": {"bonds_to_insulator_anions": 2.125, "bonds_to_insulator_cations": 0.062, "bonds_along_the_face": 0.0, "share_with_under_four_bonds": 0.0}, "largest_force_left_ev_angstrom": 0.037, "quench_ps": 14.1, "structure_from_learned_potential": {"lattice_angstrom": [[11.347, 0.0, 0.0], [0.0, 11.347, 0.0], [0.0, 0.0, 30.159]], "sites_fractional": [["Al", 0.9977, 0.0085, 0.4648], ["Ga", 0.219, 0.2246, 0.4613], ["Al", 0.0508, 0.5222, 0.4817], ["Ga", 0.2419, 0.74, 0.475], ["Al", 0.5386, 0.0195, 0.4723], ["Ga", 0.7293, 0.2326, 0.4538], ["Al", 0.5224, 0.5095, 0.4989], ["Ga", 0.7924, 0.7972, 0.4734], ["As", 0.1208, 0.3826, 0.4231], ["As", 0.3828, 0.1218, 0.4252], ["As", 0.1273, 0.8717, 0.4251], ["As", 0.3941, 0.6242, 0.4329], ["As", 0.612, 0.3895, 0.4245], ["As", 0.8783, 0.1246, 0.4148], ["As", 0.6366, 0.8783, 0.4238], ["As", 0.8929, 0.6307, 0.4325], ["Al", 0.0032, 0.257, 0.3741], ["Ga", 0.255, 0.9981, 0.3777], ["Al", 0.0013, 0.7482, 0.3776], ["Ga", 0.2614, 0.5074, 0.3799], ["Al", 0.5002, 0.2554, 0.3769], ["Ga", 0.7497, 0.9983, 0.3731], ["Al", 0.503, 0.7491, 0.3796], ["Ga", 0.753, 0.5033, 0.38], ["As", 0.1246, 0.125, 0.3292], ["As", 0.3754, 0.375, 0.3292], ["As", 0.1246, 0.625, 0.3292], ["As", 0.3754, 0.875, 0.3292], ["As", 0.6246, 0.125, 0.3292], ["As", 0.8754, 0.375, 0.3292], ["As", 0.6246, 0.625, 0.3292], ["As", 0.8754, 0.875, 0.3292], ["Al", 0.0, 0.0, 0.2822], ["Ga", 0.25, 0.25, 0.2822], ["Al", 0.0, 0.5, 0.2822], ["Ga", 0.25, 0.75, 0.2822], ["Al", 0.5, 0.0, 0.2822], ["Ga", 0.75, 0.25, 0.2822], ["Al", 0.5, 0.5, 0.2822], ["Ga", 0.75, 0.75, 0.2822], ["As", 0.1246, 0.375, 0.2352], ["As", 0.3754, 0.125, 0.2352], ["As", 0.1246, 0.875, 0.2352], ["As", 0.3754, 0.625, 0.2352], ["As", 0.6246, 0.375, 0.2352], ["As", 0.8754, 0.125, 0.2352], ["As", 0.6246, 0.875, 0.2352], ["As", 0.8754, 0.625, 0.2352], ["Al", 0.0, 0.25, 0.1881], ["Ga", 0.25, 0.0, 0.1881], ["Al", 0.0, 0.75, 0.1881], ["Ga", 0.25, 0.5, 0.1881], ["Al", 0.5, 0.25, 0.1881], ["Ga", 0.75, 0.0, 0.1881], ["Al", 0.5, 0.75, 0.1881], ["Ga", 0.75, 0.5, 0.1881], ["As", 0.1246, 0.125, 0.1411], ["As", 0.3754, 0.375, 0.1411], ["As", 0.1246, 0.625, 0.1411], ["As", 0.3754, 0.875, 0.1411], ["As", 0.6246, 0.125, 0.1411], ["As", 0.8754, 0.375, 0.1411], ["As", 0.6246, 0.625, 0.1411], ["As", 0.8754, 0.875, 0.1411], ["Al", 0.0065, 0.9956, 0.0928], ["Ga", 0.2491, 0.246, 0.0942], ["Al", 0.0041, 0.498, 0.0936], ["Ga", 0.2527, 0.7403, 0.0902], ["Al", 0.5045, 0.9991, 0.0953], ["Ga", 0.7482, 0.2451, 0.0927], ["Al", 0.5015, 0.4995, 0.0897], ["Ga", 0.7566, 0.7393, 0.094], ["As", 0.1177, 0.3594, 0.0462], ["As", 0.3835, 0.1244, 0.0473], ["As", 0.1272, 0.8675, 0.0415], ["As", 0.3763, 0.6201, 0.0373], ["As", 0.6241, 0.3651, 0.0414], ["As", 0.8727, 0.1131, 0.0475], ["As", 0.6217, 0.8655, 0.0507], ["As", 0.8947, 0.6308, 0.0461], ["Al", 0.9742, 0.2463, 0.9969], ["Ga", 0.2937, 0.9675, 0.0037], ["Al", 0.9848, 0.7984, 0.9817], ["Ga", 0.258, 0.4584, 0.9976], ["Al", 0.4671, 0.2616, 0.9926], ["Ga", 0.7575, 0.9695, 0.0032], ["Al", 0.5048, 0.7678, 0.9933], ["Ga", 0.7888, 0.4755, 0.0077], ["O", 0.6062, 0.8004, 0.6902], ["O", 0.8953, 0.9278, 0.4967], ["O", 0.1566, 0.5779, 0.8679], ["O", 0.2616, 0.0253, 0.9477], ["Zr", 0.5838, 0.4208, 0.7338], ["Zr", 0.3208, 0.6647, 0.85], ["Zr", 0.6106, 0.6132, 0.8385], ["Zr", 0.9193, 0.6835, 0.6253], ["O", 0.1853, 0.3461, 0.7659], ["O", 0.241, 0.2671, 0.5203], ["O", 0.2679, 0.4514, 0.6782], ["Zr", 0.2898, 0.472, 0.7428], ["O", 0.5942, 0.5475, 0.6201], ["O", 0.9869, 0.7879, 0.7504], ["O", 0.0633, 0.1612, 0.793], ["O", 0.3137, 0.8874, 0.6215], ["Zr", 0.4465, 0.9753, 0.579], ["Zr", 0.6043, 0.889, 0.8278], ["O", 0.6999, 0.998, 0.5829], ["O", 0.325, 0.8412, 0.7128], ["O", 0.4564, 0.5542, 0.8664], ["O", 0.3096, 0.6334, 0.7846], ["O", 0.745, 0.4767, 0.7102], ["O", 0.7414, 0.7815, 0.5308], ["O", 0.9223, 0.7522, 0.8673], ["Zr", 0.9901, 0.9311, 0.6976], ["O", 0.6304, 0.3353, 0.9035], ["O", 0.8461, 0.2366, 0.7853], ["O", 0.7538, 0.5355, 0.866], ["O", 0.1371, 0.6113, 0.7307], ["Y", 0.438, 0.3539, 0.8953], ["O", 0.6707, 0.5467, 0.5155], ["O", 0.8929, 0.984, 0.6393], ["O", 0.9258, 0.1195, 0.7135], ["O", 0.059, 0.8799, 0.9358], ["O", 0.9637, 0.4379, 0.7547], ["O", 0.5306, 0.1544, 0.5816], ["O", 0.099, 0.1123, 0.4865], ["O", 0.3826, 0.3768, 0.9696], ["O", 0.5311, 0.8059, 0.597], ["O", 0.9706, 0.5313, 0.6598], ["O", 0.9758, 0.7776, 0.5728], ["Zr", 0.6317, 0.1353, 0.909], ["O", 0.8418, 0.7056, 0.6889], ["O", 0.1446, 0.6351, 0.5992], ["O", 0.4139, 0.1336, 0.701], ["O", 0.0363, 0.1474, 0.9603], ["Zr", 0.7449, 0.4354, 0.6446], ["O", 0.6141, 0.7244, 0.9563], ["O", 0.4046, 0.2967, 0.6279], ["O", 0.4231, 0.3484, 0.7578], ["O", 0.4675, 0.6171, 0.5388], ["O", 0.1225, 0.042, 0.6703], ["Zr", 0.6961, 0.9309, 0.6503], ["O", 0.9354, 0.3804, 0.8624], ["O", 0.7943, 0.1961, 0.8839], ["O", 0.6292, 0.4787, 0.7951], ["Zr", 0.2693, 0.0149, 0.7095], ["O", 0.6069, 0.0324, 0.7815], ["O", 0.9755, 0.006, 0.8556], ["O", 0.6435, 0.1232, 0.4915], ["O", 0.2502, 0.0212, 0.867], ["O", 0.7833, 0.8818, 0.7993], ["Zr", 0.3681, 0.9261, 0.9011], ["O", 0.1345, 0.9401, 0.745], ["O", 0.09, 0.2137, 0.8787], ["O", 0.7925, 0.9311, 0.715], ["Zr", 0.2888, 0.609, 0.5602], ["Zr", 0.5252, 0.1778, 0.6539], ["Y", 0.2356, 0.1876, 0.8257], ["O", 0.1799, 0.593, 0.5003], ["Y", 0.8215, 0.4468, 0.8015], ["O", 0.1582, 0.4516, 0.9478], ["O", 0.5167, 0.9864, 0.6448], ["O", 0.9795, 0.6692, 0.9466], ["Zr", 0.4347, 0.4754, 0.644], ["O", 0.3737, 0.6452, 0.628], ["O", 0.4734, 0.9515, 0.5166], ["Zr", 0.1386, 0.1337, 0.5532], ["Zr", 0.9377, 0.1813, 0.8431], ["O", 0.6001, 0.7376, 0.7869], ["O", 0.715, 0.3362, 0.5827], ["O", 0.2625, 0.7743, 0.9006], ["O", 0.808, 0.5579, 0.5937], ["O", 0.97, 0.4704, 0.5257], ["O", 0.6763, 0.7631, 0.8711], ["O", 0.317, 0.0833, 0.7712], ["Zr", 0.4753, 0.1718, 0.7741], ["Zr", 0.107, 0.046, 0.9162], ["O", 0.4097, 0.8735, 0.9693], ["O", 0.7724, 0.7926, 0.6135], ["Zr", 0.9564, 0.5982, 0.7248], ["Zr", 0.7928, 0.3903, 0.9098], ["Zr", 0.3853, 0.2792, 0.5608], ["O", 0.4492, 0.2145, 0.8372], ["O", 0.0734, 0.976, 0.5714], ["Zr", 0.8019, 0.4419, 0.5367], ["O", 0.463, 0.5356, 0.7081], ["Zr", 0.6361, 0.6763, 0.5709], ["Zr", 0.8676, 0.9244, 0.5671], ["O", 0.6987, 0.0541, 0.9566], ["O", 0.0725, 0.2843, 0.6803], ["Zr", 0.0258, 0.2738, 0.7432], ["O", 0.0535, 0.8009, 0.6567], ["O", 0.8494, 0.2931, 0.6488], ["O", 0.6893, 0.1097, 0.6765], ["O", 0.7973, 0.2844, 0.5065], ["Zr", 0.1846, 0.7655, 0.7578], ["O", 0.5429, 0.9941, 0.8795], ["O", 0.4358, 0.8094, 0.8461], ["O", 0.7622, 0.5363, 0.95], ["Zr", 0.0808, 0.7257, 0.8976], ["Zr", 0.439, 0.7893, 0.6578], ["Zr", 0.1491, 0.8259, 0.5953], ["O", 0.6285, 0.2429, 0.745], ["Zr", 0.7382, 0.7688, 0.7415], ["Zr", 0.7673, 0.7079, 0.9287], ["O", 0.8853, 0.1205, 0.5696], ["Zr", 0.955, 0.8565, 0.8179], ["O", 0.2529, 0.7858, 0.5381], ["O", 0.2987, 0.4422, 0.5841], ["O", 0.0803, 0.251, 0.5965], ["Zr", 0.7528, 0.1119, 0.7396], ["Zr", 0.9633, 0.1667, 0.6411], ["O", 0.3069, 0.0977, 0.5718], ["O", 0.8358, 0.8431, 0.9713], ["Y", 0.1251, 0.4269, 0.6318], ["O", 0.8756, 0.3487, 0.9711], ["O", 0.1333, 0.7846, 0.8227], ["O", 0.4865, 0.1911, 0.9408], ["O", 0.4805, 0.3719, 0.5203], ["O", 0.2664, 0.3586, 0.8634], ["O", 0.5861, 0.3537, 0.6671], ["Zr", 0.7165, 0.1703, 0.5549], ["O", 0.8277, 0.6316, 0.7743], ["Zr", 0.1176, 0.4072, 0.8895]]}, "structure_after_r2scan": {"lattice_angstrom": [[11.347, 0.0, 0.0], [0.0, 11.347, 0.0], [0.0, 0.0, 30.159]], "sites_fractional": [["Al", 0.9934, 0.0112, 0.4649], ["Ga", 0.2144, 0.2288, 0.4615], ["Al", 0.0442, 0.5271, 0.4822], ["Ga", 0.237, 0.7463, 0.475], ["Al", 0.5331, 0.0242, 0.4722], ["Ga", 0.7254, 0.2372, 0.4539], ["Al", 0.5145, 0.5184, 0.4976], ["Ga", 0.7878, 0.8012, 0.4743], ["As", 0.1169, 0.3862, 0.4236], ["As", 0.3785, 0.1259, 0.4257], ["As", 0.1241, 0.8748, 0.4251], ["As", 0.3891, 0.6291, 0.4333], ["As", 0.6082, 0.3926, 0.4245], ["As", 0.8742, 0.1283, 0.4157], ["As", 0.6338, 0.8813, 0.4246], ["As", 0.8886, 0.6349, 0.4335], ["Al", 0.0025, 0.2573, 0.3743], ["Ga", 0.2542, 0.9995, 0.3774], ["Al", 0.0, 0.7483, 0.3776], ["Ga", 0.2597, 0.5073, 0.3798], ["Al", 0.4996, 0.2556, 0.3767], ["Ga", 0.7492, 0.9987, 0.3733], ["Al", 0.5029, 0.7506, 0.3794], ["Ga", 0.7519, 0.503, 0.3797], ["As", 0.1246, 0.125, 0.3292], ["As", 0.3754, 0.375, 0.3292], ["As", 0.1246, 0.625, 0.3292], ["As", 0.3754, 0.875, 0.3292], ["As", 0.6246, 0.125, 0.3292], ["As", 0.8754, 0.375, 0.3292], ["As", 0.6246, 0.625, 0.3292], ["As", 0.8754, 0.875, 0.3292], ["Al", 0.0, 0.0, 0.2822], ["Ga", 0.25, 0.25, 0.2822], ["Al", 0.0, 0.5, 0.2822], ["Ga", 0.25, 0.75, 0.2822], ["Al", 0.5, 0.0, 0.2822], ["Ga", 0.75, 0.25, 0.2822], ["Al", 0.5, 0.5, 0.2822], ["Ga", 0.75, 0.75, 0.2822], ["As", 0.1246, 0.375, 0.2352], ["As", 0.3754, 0.125, 0.2352], ["As", 0.1246, 0.875, 0.2352], ["As", 0.3754, 0.625, 0.2352], ["As", 0.6246, 0.375, 0.2352], ["As", 0.8754, 0.125, 0.2352], ["As", 0.6246, 0.875, 0.2352], ["As", 0.8754, 0.625, 0.2352], ["Al", 0.0, 0.25, 0.1881], ["Ga", 0.25, 0.0, 0.1881], ["Al", 0.0, 0.75, 0.1881], ["Ga", 0.25, 0.5, 0.1881], ["Al", 0.5, 0.25, 0.1881], ["Ga", 0.75, 0.0, 0.1881], ["Al", 0.5, 0.75, 0.1881], ["Ga", 0.75, 0.5, 0.1881], ["As", 0.1246, 0.125, 0.1411], ["As", 0.3754, 0.375, 0.1411], ["As", 0.1246, 0.625, 0.1411], ["As", 0.3754, 0.875, 0.1411], ["As", 0.6246, 0.125, 0.1411], ["As", 0.8754, 0.375, 0.1411], ["As", 0.6246, 0.625, 0.1411], ["As", 0.8754, 0.875, 0.1411], ["Al", 0.0045, 0.9978, 0.0928], ["Ga", 0.2473, 0.2476, 0.0945], ["Al", 0.0026, 0.5004, 0.0937], ["Ga", 0.2502, 0.7433, 0.0906], ["Al", 0.5021, 0.0015, 0.0951], ["Ga", 0.7456, 0.2475, 0.0932], ["Al", 0.4995, 0.5013, 0.0898], ["Ga", 0.7545, 0.7424, 0.0944], ["As", 0.1147, 0.3613, 0.0467], ["As", 0.3806, 0.1281, 0.0473], ["As", 0.1226, 0.8685, 0.0416], ["As", 0.3734, 0.6241, 0.0375], ["As", 0.6214, 0.3677, 0.0413], ["As", 0.8691, 0.1159, 0.0481], ["As", 0.6183, 0.8664, 0.0508], ["As", 0.8937, 0.6366, 0.0461], ["Al", 0.9684, 0.2519, 0.998], ["Ga", 0.2872, 0.9715, 0.0047], ["Al", 0.9758, 0.8004, 0.982], ["Ga", 0.253, 0.4645, 0.9984], ["Al", 0.4619, 0.2677, 0.9929], ["Ga", 0.7519, 0.9742, 0.0039], ["Al", 0.5001, 0.7723, 0.9931], ["Ga", 0.7853, 0.4824, 0.0086], ["O", 0.5956, 0.8115, 0.6903], ["O", 0.8904, 0.9326, 0.4975], ["O", 0.1497, 0.5879, 0.8693], ["O", 0.2528, 0.0301, 0.949], ["Zr", 0.572, 0.4323, 0.7339], ["Zr", 0.3109, 0.6754, 0.8501], ["Zr", 0.6, 0.6242, 0.8386], ["Zr", 0.9075, 0.6937, 0.6254], ["O", 0.1729, 0.3606, 0.7652], ["O", 0.2309, 0.2767, 0.5206], ["O", 0.256, 0.4627, 0.6777], ["Zr", 0.2778, 0.485, 0.7423], ["O", 0.5826, 0.5572, 0.6202], ["O", 0.9759, 0.7977, 0.7506], ["O", 0.0542, 0.1755, 0.7941], ["O", 0.3029, 0.8963, 0.6218], ["Zr", 0.4359, 0.9836, 0.5784], ["Zr", 0.593, 0.8994, 0.8277], ["O", 0.69, 0.0084, 0.5834], ["O", 0.312, 0.8526, 0.7129], ["O", 0.4462, 0.5653, 0.8667], ["O", 0.298, 0.6466, 0.7847], ["O", 0.7314, 0.4895, 0.7095], ["O", 0.7329, 0.7905, 0.5318], ["O", 0.9106, 0.7654, 0.8671], ["Zr", 0.9778, 0.9413, 0.6976], ["O", 0.6225, 0.3429, 0.9051], ["O", 0.8344, 0.2467, 0.787], ["O", 0.7418, 0.5466, 0.8675], ["O", 0.1249, 0.6208, 0.7318], ["Y", 0.4302, 0.3635, 0.8959], ["O", 0.6617, 0.5561, 0.5154], ["O", 0.8813, 0.996, 0.6398], ["O", 0.9142, 0.1299, 0.7147], ["O", 0.0499, 0.8868, 0.9371], ["O", 0.95, 0.4478, 0.755], ["O", 0.5208, 0.1644, 0.5813], ["O", 0.0948, 0.1151, 0.4865], ["O", 0.3782, 0.3844, 0.9705], ["O", 0.5219, 0.815, 0.5977], ["O", 0.9628, 0.5432, 0.6598], ["O", 0.9665, 0.7864, 0.5732], ["Zr", 0.6254, 0.1431, 0.9105], ["O", 0.8308, 0.7152, 0.6892], ["O", 0.1384, 0.6453, 0.5993], ["O", 0.4022, 0.1426, 0.7007], ["O", 0.0312, 0.1522, 0.9621], ["Zr", 0.7311, 0.4447, 0.644], ["O", 0.6067, 0.7277, 0.9554], ["O", 0.3928, 0.3052, 0.6278], ["O", 0.4113, 0.36, 0.7577], ["O", 0.4595, 0.6263, 0.5387], ["O", 0.1095, 0.0538, 0.671], ["Zr", 0.6851, 0.9421, 0.6499], ["O", 0.9253, 0.3919, 0.8636], ["O", 0.7886, 0.2045, 0.8862], ["O", 0.6189, 0.4883, 0.7956], ["Zr", 0.2561, 0.0265, 0.7098], ["O", 0.5954, 0.0447, 0.7818], ["O", 0.9659, 0.0161, 0.8559], ["O", 0.6382, 0.1281, 0.4917], ["O", 0.2438, 0.0333, 0.8687], ["O", 0.7718, 0.8936, 0.7993], ["Zr", 0.3611, 0.9349, 0.9024], ["O", 0.1215, 0.9512, 0.7457], ["O", 0.0805, 0.223, 0.8804], ["O", 0.782, 0.941, 0.7153], ["Zr", 0.281, 0.6175, 0.5594], ["Zr", 0.5128, 0.1866, 0.6535], ["Y", 0.2266, 0.1965, 0.8271], ["O", 0.1735, 0.5998, 0.5003], ["Y", 0.8102, 0.4567, 0.8026], ["O", 0.1516, 0.457, 0.9489], ["O", 0.5055, 0.9969, 0.6444], ["O", 0.9709, 0.6755, 0.9448], ["Zr", 0.4223, 0.4849, 0.644], ["O", 0.3642, 0.6551, 0.6279], ["O", 0.4667, 0.9578, 0.5167], ["Zr", 0.1292, 0.1419, 0.5529], ["Zr", 0.9291, 0.1922, 0.8442], ["O", 0.5894, 0.7474, 0.7869], ["O", 0.705, 0.3464, 0.5824], ["O", 0.2533, 0.7849, 0.9008], ["O", 0.7963, 0.5681, 0.5938], ["O", 0.9642, 0.4785, 0.5273], ["O", 0.6661, 0.7744, 0.8706], ["O", 0.305, 0.0958, 0.7713], ["Zr", 0.4637, 0.1836, 0.7739], ["Zr", 0.0987, 0.0536, 0.9172], ["O", 0.404, 0.8792, 0.9699], ["O", 0.7637, 0.8044, 0.6143], ["Zr", 0.9447, 0.6077, 0.7247], ["Zr", 0.7849, 0.3987, 0.9113], ["Zr", 0.3759, 0.2886, 0.5602], ["O", 0.438, 0.225, 0.8368], ["O", 0.0635, 0.9853, 0.5724], ["Zr", 0.7945, 0.452, 0.5364], ["O", 0.4506, 0.5469, 0.7082], ["Zr", 0.6251, 0.6844, 0.5703], ["Zr", 0.8587, 0.934, 0.5671], ["O", 0.6901, 0.0631, 0.9589], ["O", 0.0617, 0.295, 0.6805], ["Zr", 0.0146, 0.2848, 0.7433], ["O", 0.0416, 0.812, 0.6568], ["O", 0.8392, 0.3043, 0.6495], ["O", 0.6762, 0.1202, 0.6774], ["O", 0.7889, 0.2942, 0.5069], ["Zr", 0.1729, 0.7765, 0.7578], ["O", 0.5367, 0.0028, 0.8803], ["O", 0.4264, 0.8199, 0.8465], ["O", 0.7576, 0.5438, 0.9512], ["Zr", 0.0712, 0.7378, 0.8964], ["Zr", 0.4277, 0.7988, 0.6578], ["Zr", 0.1396, 0.8335, 0.595], ["O", 0.6188, 0.2558, 0.7462], ["Zr", 0.7262, 0.7787, 0.741], ["Zr", 0.76, 0.7142, 0.9274], ["O", 0.8747, 0.1303, 0.5697], ["Zr", 0.9427, 0.8688, 0.8174], ["O", 0.2443, 0.7949, 0.5383], ["O", 0.2892, 0.4519, 0.5844], ["O", 0.0704, 0.2586, 0.5968], ["Zr", 0.7407, 0.1228, 0.7404], ["Zr", 0.9524, 0.1773, 0.6412], ["O", 0.2978, 0.1059, 0.5713], ["O", 0.8271, 0.8467, 0.9713], ["Y", 0.1144, 0.4359, 0.6308], ["O", 0.8695, 0.3549, 0.9724], ["O", 0.1214, 0.7951, 0.8231], ["O", 0.4778, 0.1977, 0.941], ["O", 0.4715, 0.3829, 0.5209], ["O", 0.2577, 0.3674, 0.8647], ["O", 0.5729, 0.3636, 0.6675], ["Zr", 0.706, 0.1801, 0.5547], ["O", 0.8162, 0.6417, 0.7744], ["Zr", 0.109, 0.4176, 0.8905]]}, "definitions": "The barrier for holes is the channel's valence edge less the insulator's, and that for electrons is the insulator's conduction edge less the channel's. By our own rule, the glass's valence edge passes over one filled level for every 20 anions, which in oxides usually puts it 0.2 to 0.7 eV under the highest, and with nitrogen can put it further. Its conduction edge passes over up to as many empty levels that are spread over fewer than ten atoms.", "run_times": ["r²SCAN and HSE06 on the channel's crystal in our DFT code (8 atoms): 41 s on 16 vCPUs (AMD EPYC).", "melt, quench and vibrations of the glass with PET-MAD, 6 runs (103 atoms): 875 to 2,463 s each on 4 vCPUs (AMD EPYC, Intel Xeon).", "r²SCAN relaxation of the glass in our DFT code, 6 runs (103 atoms): 186 to 377 s each on 16 vCPUs (AMD EPYC).", "levels of the glass in our DFT code, once with HSE06 and twice with dielectric-dependent PBE0, 6 runs (103 atoms): 260 to 349 s each on 16 vCPUs (AMD EPYC, Intel Xeon).", "melt and quench of the insulator on the channel with PET-MAD, 10 runs (224 atoms): 934 to 1,354 s each on 16 vCPUs (AMD EPYC, Intel Xeon).", "r²SCAN relaxation of the stack in our DFT code, 10 runs (224 atoms): 198 to 638 s each on 16 vCPUs (AMD EPYC, Intel Xeon)."]}